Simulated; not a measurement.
{"formula": "Bi2CrS4", "space_group": "C2/m", "property": "plasma frequency and Fermi velocity", "method": {"name": "r²SCAN", "program": "The DFT code and BoltzTraP2 26.3.1", "known_error": "In our tests on 28 metals, its plasma frequencies missed the measured ones by 13% in the median and were mostly too high, most of all in the magnets Fe and FeSn, at 1.7 and 2.6 times the measured."}, "notes": ["BoltzTraP2 interpolated the bands from 481 irreducible k-points. The sums over the Fermi surface are at 300 K, without spin–orbit coupling. The plasma frequency is Drude's, unscreened. All electrons are taken to have one mean free path λ, which isn't calculated. Correlations that make electrons heavier are left out.", "These are the figures of the magnetic order that is given, and can change much with that order.", "The remaining notes are on the crystal's structure and ground state.", "r²SCAN can give a metal moments that are too large, or that the real one lacks, and can choose the wrong order."], "caution": "Some of these results are doubtful; see the notes after them.", "values": {"plasma_frequency_eV": 0.6, "rms_fermi_velocity_1e5_m_per_s": 2.14, "resistivity_times_mean_free_path_1e-16_ohm_m2": 313, "lowest_plasma_frequency_eV": 0.35, "highest_plasma_frequency_eV": 0.77, "resistivity_times_mean_free_path_along_best_axis_1e-16_ohm_m2": 219, "resistivity_times_mean_free_path_along_worst_axis_1e-16_ohm_m2": 707, "spin_polarisation_of_current_percent": 100}, "structure": {"cell": {"a": 12.536, "b": 3.94, "c": 14.708, "beta": 115.11}, "sites": [["Bi", "4i", 0.2174, 0, 0.3697], ["Bi", "4i", 0.3484, 0, 0.1384], ["Cr", "2a", 0, 0, 0], ["Cr", "2c", 0, 0, 0.5], ["S", "4i", 0.0097, 0, 0.1672], ["S", "4i", 0.159, 0, 0.6708], ["S", "4i", 0.3459, 0, 0.959], ["S", "4i", 0.3983, 0, 0.5506]], "relaxed_in": "r²SCAN", "starting_structure": "a calculated one from the Open Quantum Materials Database"}, "ground_state": {"method": "r²SCAN", "program": "dft", "energy_above_hull_meV_per_atom": 84, "magnetic_order": "ferromagnetic", "kind_of_order_is_decided_in_this_method": false}, "notes_on_the_results": {"notes": ["The plasma frequency is 0.77 eV along b, 0.61 at 3° from a and 0.35 at 3° from the normal to the ab plane, with a root mean square of 0.60.", "The resistivity times λ is 219 × 10⁻¹⁶ Ω m² along b, 279 at 3° from a and 707 at 3° from the normal to the ab plane, with a harmonic mean of 313.", "The mean plasma frequency is 0.60 eV for the majority spin and 0.00 eV for the minority spin, which add in squares. In these sums the two spins have 0.07 and 0.00 states per eV and atom. With one relaxation time, the current's spin polarisation is 100%, in favour of the majority spin.", "In this method it has few carriers, whose number rests on a slight overlap of the bands, so these figures are only rough.", "The remaining notes are on the crystal's structure and ground state.", "The magnetic order is undecided, since the lowest states are too close to rank with confidence.", "The ground state's bands, in r²SCAN, touch or overlap only slightly, and that functional can close a real gap.", "Spin–orbit coupling takes the ground state's density of states at the Fermi level from 0.08 to 0.18 per eV per atom."]}, "run_times": {"this_property": ["r²SCAN single point with band energies, 5 runs (14 atoms, 320 k-points, spin-polarised): from 31 s (bands at 69 k-points) to 62 s (bands at 320 k-points) on 16 vCPUs (AMD EPYC), summing to 4.3 min.", "BoltzTraP2, band interpolation and Boltzmann transport, 3 runs (14 atoms, 6 bands): from 3 s (69 irreducible k-points) to 3 s (481 irreducible k-points) on 4 vCPUs (AMD EPYC), summing to 9 s.", "Together these used 70 vCPU-minutes."]}}